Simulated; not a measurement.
{"formula": "IrBr2Cl6", "space_group": "C2/c", "property": "refractive index and optical absorption", "method": {"name": "r²SCAN+rVV10 by independent particles, moved to HSE06's gap, without excitons, local fields, phonons or spin–orbit coupling", "program": "The DFT code (and the DFT code for the ground state's spin–orbit coupling)", "known_error": "We have no test on magnets, and in our tests on 54 other crystals with direct gaps over 1.2 eV, it missed the refractive index measured below the gap by 3% on average."}, "notes": ["Spin–orbit coupling, which is left out, may change the gap and this spectrum.", "The onsets share the error of HSE06's gap. In our one test on a magnet of a 4d or 5d metal HSE06's gap was about 2 eV wider than the measured one, and in 44 magnetic insulators of 3d metals it missed by 0.7 eV on average.", "The remaining notes are on the crystal's structure and ground state.", "Without a U, the gap in r²SCAN+rVV10 of a compound with moments on an open d shell can be several times too narrow.", "The magnetic orders were compared without spin–orbit coupling, which is strong on Ir, and can change which is lowest.", "r²SCAN+rVV10 can choose the wrong magnetic order, or give one to a crystal that really has none."], "caution": "Some of these results are doubtful; see the notes after them.", "values": {"refractive_index_at_long_wavelengths": 2.39, "electronic_permittivity": 5.73, "refractive_index_at_589_nm": 2.33, "refractive_index_at_589_nm_by_polarisation": {"at 4° from a": 1.87, "along b": 2.46, "nearly perpendicular to the ab plane": 2.64}, "birefringence_at_long_wavelengths": 0.456, "birefringence_at_589_nm": 0.77, "abbe_number": null, "onset_of_direct_absorption_at_1_per_μm_eV": 0.98, "onset_above_band_gap_eV": 0.02, "onset_of_direct_absorption_at_10_per_μm_eV": 2.24, "direct_absorption_at_589_nm_per_μm": 4.6, "efficiency_of_an_ideal_solar_cell_0.5_μm_thick_by_direct_absorption_percent": 29.8}, "structure": {"cell": {"a": 12.55, "b": 11.724, "c": 6.524, "beta": 98.55}, "sites": [["Ir", "4e", 0, 0.0725, 0.25], ["Br", "8f", 0.1398, 0.4998, 0.6703], ["Cl", "8f", 0.0964, 0.0723, 0.9601], ["Cl", "8f", 0.1134, 0.2025, 0.4191], ["Cl", "8f", 0.1367, 0.3525, 0.9168]], "relaxed_in": "r²SCAN+rVV10", "starting_structure": "a calculated one from the Alexandria database"}, "ground_state": {"method": "r²SCAN+rVV10", "program": "The DFT code, and the DFT code for spin–orbit coupling, in r²SCAN's locally collinear form", "energy_above_hull_meV_per_atom": 54, "magnetic_order": "antiferromagnetic", "kind_of_order_is_decided_in_this_method": false}, "notes_on_the_results": {"notes": ["Every transition is moved up by 0.79 eV, which makes the least direct gap 0.98 eV, as in HSE06. That is also its band gap, to within 0.02 eV.", "The transition across r²SCAN+rVV10's least direct gap is forbidden or nearly so: its Kane energy 2|p|²/m is under 0.01 eV. No transition at that point up to 3.0 eV higher has a mean Kane energy of 1 eV.", "Some polarisation reaches 1 per μm at 0.98 eV, and at 1.09 eV all of them do, a spread of 0.11 eV. The first polarisation lies at 6° from c and the last along b, 89° apart.", "Up to 8 eV, the mean ε₂, smoothed by 0.1 eV, has 5 peaks, of which the lowest in energy and the most prominent are 2.1 at 1.3 eV, 2.0 at 2.7 eV, 4.1 at 3.8 eV and 9.4 at 5.8 eV.", "Light of 589 nm lies above the direct gap, so the index there is the real part of a complex one, which we haven't tested and which can change fast with the wavelength. The mean index rises by 0.3143 from 656 to 486 nm, for an Abbe number of 4.3, which doesn't count, since the crystal absorbs at or near those wavelengths.", "The mean indices, the absorption, its onsets and the efficiency are from n and k averaged over the three principal polarisations, whose permittivities are the eigenvalues of the complex tensor. The electronic permittivity is the mean of those eigenvalues in the static limit, and so needn't be the mean index squared. At 589 nm the three polarisations have indices of 1.94, 2.46 and 2.59, and coefficients 4πk/λ of 7.7, 2.2 and 3.9 per μm. The principal polarisations aren't all linear here, so their indices differ from those of linear ones, which give the birefringence. The onsets that are given for single polarisations are for linear ones, which needn't be these. Where the polarisations differ much, a real film or powder can be far from their mean, depending on its grains' size and orientation.", "Sunlight (AM1.5G) offers 50.4 mA/cm² above the band gap of 0.96 eV, of which a film 500 nm thick on a mirror, with no reflection at its front, absorbs 48.1. With only the radiative loss of a perfect absorber with that gap, a film's efficiency would be 29.8%. That is as uncertain as the absorption near the edge.", "The shift exceeds the gap that it corrects, so the strength of the absorption near the edge is uncertain. Where that absorption is strong, the index is uncertain too, even at long wavelengths. In a magnet one shift for all transitions is crude, and those within an ion's own shell, which colour many such crystals, are missing. Its magnetic order, with its orbitals, has less symmetry than the given structure, and so adds to any difference between polarisations. Domains, or warmth, would average that part out. Local fields would lower the index and the absorption most for light polarised perpendicular to its chains. If p, d or f levels of Ir form a band edge, spin–orbit coupling mixes them, which can brighten a weak or forbidden transition, though not one that parity forbids, and can shrink the spread between polarisations.", "The remaining notes are on the crystal's structure and ground state.", "Started from a learned potential's guess instead, DFT relaxes the crystal into another form, with space group C2/c and 27.09 Å³ per atom, which is 11 meV per atom lower, and which the energy above the hull doesn't count.", "The magnetic order is undecided, since the lowest states are too close to rank with confidence.", "The two runs' gaps are 0.15 eV with the coupling and 0.19 eV without it. The gap with the coupling is given as it stands, so its difference from the ground state's own gap includes the change of PAW data. The spins' common axis was held where it started, and another may be lower in energy.", "With spin–orbit coupling, Ir's spin density can point many ways within each atom, and r²SCAN has no unique form for that. The run with it takes the locally collinear form, which follows the spin's direction at each point. The gap and Ir's spin can depend strongly on that choice, and on the code. The projected form, which is the DFT code's default and takes only the spin along one axis, tends to give narrower gaps, and the multicollinear form wider ones. None is known to be the most accurate."]}, "run_times": {"this_property": ["HSE06 single point with band energies, 3 runs (36 atoms, 6 k-points, spin-polarised): from 1.7 min (bands at 7 k-points) to 2.2 min (bands at 8 k-points) on 32 vCPUs (Intel Xeon), summing to 5.7 min.", "PBEsol+U single point, 5 runs (36 atoms, 4 k-points, spin-polarised): 20 to 55 s each on 4 vCPUs (Intel Xeon), summing to 3.5 min.", "PBEsol+U search for the lowest filling of the orbitals (36 atoms, 4 k-points, spin-polarised, light settings): 5.9 min on 4 vCPUs (Intel Xeon).", "r²SCAN+rVV10 single point with independent-particle optics (36 atoms, 54 k-points, 336 bands, k·p interpolation between the k-points, spin-polarised): 6.6 min on 16 vCPUs (Intel Xeon).", "r²SCAN+rVV10 single point with independent-particle optics (36 atoms, 54 k-points, 1 k-point for the optics, 65 empty bands, spin-polarised): 2.2 min on 16 vCPUs (Intel Xeon).", "Together these used 6.0 vCPU-hours."]}}